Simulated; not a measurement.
{"material": "amorphous SiO₂/largely crystalline HfO₂ with an oxide layer of 75% Sc and 25% V", "family": "dipole layers between amorphous silica and largely crystalline hafnia", "design": {"dopant": "V", "codopant": "Sc", "share": 75}, "added_cations_1e14_per_cm2": {"Sc": 5.44, "V": 1.81}, "method": "Learned potentials made this structure. NEP89 quenched the two films, and PET-MAD relaxed them, and then, with every mass set to 25 u, melted the middle of the stack at 5000 K, held it at 3200 K for 4.5 ps, cooled it to 1400 K in 9 ps and then to 100 K, and relaxed it. r²SCAN at 500 eV (PAW, Γ point, dipole correction) then relaxed it for up to 12 steps, towards 0.12 eV/Å. Atoms tagged 0 stayed where the potentials put them, and those tagged 2 moved as one body. The undoped stacks' and crystalline oxides' values were calculated beforehand in the DFT code, with the same PAW files. A threshold shift is the vacuum step of a blank, which is the same stack with a layer of HfO₂, less this stack's.", "check_against_measurements": "This method missed its check: for six elements, differences between mean shifts were 0.32 V off, where 0.25 was allowed and predicting no change gives 0.44. That supports a large change's direction, and not its size. The other quantities are unchecked. Measured with Sc alone, in other stacks: −0.05 V for a whole film of its oxide, with fixed charge taken out (Adachi et al., ECS Transactions 11(4), 157, 2007). No measured shift was compared for V.", "limits": "There is no silicon channel, gate metal or fixed charge, and the layer was put at the interface by hand. The potentials have no explicit long-range electrostatics. PET-MAD's energies favour large dipoles more than r²SCAN's do, so it probably exaggerates differences between layers. The slab's free faces can set its gap. The melt's height is fixed by an assumed volume for each oxide, which the added thickness mostly repeats.", "note": "This is one small glass. Its step scatters from glass to glass by 0.6 to 1.2 V, depending on the layer, so only the mean of many is a prediction. A state's shares are as the DFT code divides it among the atoms, and another division would give other shares.", "zero_of_the_shifts": "The blank only adds HfO₂ to HfO₂, which should shift nothing, yet its vacuum step lies 0.26 ± 0.05 V from that of the stack with no layer, for an unknown cause. So the zero of these shifts is unsure by about that much, and those from the blank were mostly more negative than the measured ones. This layer's mean shift is negative from the blank and positive from the stack with no layer, so the calculation doesn't show which way it moves a threshold.", "threshold_shift_of_all_cells_V": {"mean": -0.195, "standard_error": 0.083, "cells": 126, "mean_from_the_stack_with_no_layer": 0.074}, "r2SCAN": {"vacuum_step_hafnia_less_silica_eV": -1.666, "slab_gap_eV": 1.912, "highest_filled_state_shares": {"Si": 0.02, "O": 0.95, "Hf": 0.01, "Sc": 0.02, "V": 0.0}, "lowest_empty_state_shares": {"Si": 0.0, "O": 0.24, "Hf": 0.03, "Sc": 0.01, "V": 0.72}, "threshold_shift_V": -0.639, "largest_force_left_eV_per_angstrom": 0.115, "dopants": {"Sc": {"effective_coordination_number": 5.5, "oxygen_bond_angstrom": 2.103, "share_of_its_oxygens_on_Si": 0.33, "share_of_its_oxygens_on_Hf": 0.63}, "V": {"effective_coordination_number": 4.24, "oxygen_bond_angstrom": 1.734, "share_of_its_oxygens_on_Si": 0.22, "share_of_its_oxygens_on_Hf": 0.56}}, "Si_O_Si_bridges": 42, "oxygens_on_one_Si": 12, "O_O_bonds": 0}, "structure_from_the_learned_potentials": {"cell_angstrom": [10.5, 10.5, 29.0], "elements": "Si O Si Si Si O O Si O O Si O O O O O Si O Si O O O O Si O Si Si O O O O Si O O O Si Si Si O O O Si Si Si Si O Si O O O O O O Si O O Si O O O O O O O O O Si O O Si O O Hf Hf O O O O Hf O Hf O O O O O O O Hf O O O O Hf Hf O O O Hf Hf O O Hf Hf O O O Hf O O O O O O O Hf Hf O Hf O O O O O O O O Hf O Hf O Hf Hf O O Hf O Hf O Hf O Hf Hf O O O Sc O O O O Sc O O O O V O Sc O O V O Sc Sc Sc", "tags": "0001010000011000011101010110001101000011101101101010110000110100111010112122212111221112112122221221222122112211222122111122111212112112212211111111111111111111111111", "positions_angstrom": [[4.517, 4.554, 6.196], [3.075, 4.313, 6.89], [4.161, 9.939, 6.214], [7.462, 8.265, 12.54], [8.043, 7.101, 6.279], [3.232, 3.597, 10.893], [4.951, 3.144, 5.54], [3.866, 0.668, 8.694], [1.1, 3.578, 8.556], [8.564, 9.489, 8.645], [5.426, 1.963, 6.557], [9.91, 0.256, 10.506], [7.894, 1.585, 11.548], [9.339, 2.092, 8.285], [1.422, 2.11, 6.449], [8.844, 5.83, 5.683], [1.598, 0.598, 7.03], [4.561, 8.218, 11.136], [3.69, 2.09, 11.379], [8.318, 8.748, 11.24], [9.036, 8.365, 6.341], [4.368, 5.67, 11.736], [6.899, 2.22, 7.122], [9.928, 8.02, 14.022], [2.257, 0.732, 8.508], [5.332, 6.772, 11.111], [9.334, 9.277, 10.109], [7.51, 6.721, 7.777], [4.508, 1.939, 7.911], [8.569, 0.456, 6.388], [2.078, 8.827, 11.396], [1.03, 7.568, 11.305], [5.689, 4.797, 7.303], [2.441, 4.628, 13.199], [2.621, 10.382, 5.994], [6.006, 6.187, 8.076], [9.541, 4.578, 6.398], [8.461, 1.982, 6.903], [3.939, 9.629, 13.46], [5.77, 6.24, 9.653], [0.01, 8.104, 10.13], [9.264, 9.726, 7.178], [2.496, 4.405, 14.821], [3.882, 8.263, 14.584], [1.624, 3.633, 7.003], [2.506, 1.468, 12.229], [9.487, 1.65, 11.252], [5.227, 0.574, 5.742], [6.607, 6.988, 12.059], [0.638, 4.596, 6.139], [10.279, 1.64, 12.688], [5.017, 7.252, 7.355], [0.264, 7.518, 12.744], [3.43, 8.607, 12.235], [9.304, 4.631, 8.032], [4.519, 5.859, 5.205], [5.155, 7.275, 5.728], [0.322, 10.137, 7.222], [9.782, 9.666, 14.104], [4.201, 1.008, 10.239], [6.736, 7.377, 5.344], [1.668, 0.186, 14.364], [4.384, 8.617, 5.307], [4.37, 9.854, 7.853], [1.808, 6.119, 11.065], [9.847, 3.079, 10.497], [2.898, 5.006, 11.715], [8.979, 3.137, 5.881], [4.936, 2.017, 12.524], [10.008, 3.449, 8.917], [2.938, 2.889, 15.086], [9.133, 7.875, 18.105], [3.61, 2.927, 22.274], [0.205, 9.227, 18.583], [8.853, 1.516, 21.789], [3.612, 1.554, 23.749], [1.863, 4.044, 21.972], [10.345, 1.558, 15.545], [0.111, 2.93, 22.27], [7.1, 10.398, 16.469], [5.24, 1.065, 19.742], [5.316, 4.707, 18.106], [5.358, 1.516, 21.788], [3.608, 6.814, 23.72], [9.124, 5.238, 17.93], [7.14, 0.16, 19.658], [1.842, 10.278, 18.125], [1.865, 9.301, 21.96], [5.255, 6.333, 19.622], [3.529, 5.474, 15.619], [7.11, 4.375, 23.793], [1.644, 7.721, 18.106], [3.607, 4.372, 23.795], [0.113, 8.184, 22.241], [5.358, 5.522, 23.358], [8.859, 4.042, 21.978], [7.177, 5.112, 16.273], [3.616, 9.61, 23.779], [8.863, 0.26, 23.366], [7.323, 9.111, 18.176], [5.358, 4.042, 21.983], [0.112, 4.375, 23.787], [7.113, 8.181, 22.245], [1.926, 6.462, 19.706], [0.11, 6.814, 23.712], [5.356, 6.769, 21.766], [3.552, 7.839, 20.107], [8.914, 6.539, 19.675], [5.368, 9.299, 21.963], [1.862, 6.774, 21.762], [3.579, 5.254, 19.954], [0.092, 0.178, 19.987], [7.108, 1.556, 23.75], [0.114, 9.612, 23.779], [0.112, 1.556, 23.74], [8.826, 1.36, 19.672], [3.614, 8.182, 22.242], [7.108, 6.815, 23.721], [7.268, 4.074, 18.07], [3.609, 10.483, 19.917], [0.003, 2.722, 20.137], [9.071, 2.641, 17.946], [8.854, 6.771, 21.763], [7.117, 9.611, 23.784], [4.648, 1.909, 17.933], [7.196, 5.422, 19.648], [0.125, 7.939, 20.169], [1.862, 5.522, 23.351], [7.109, 7.938, 19.935], [7.108, 2.928, 22.276], [3.656, 2.56, 20.157], [6.696, 1.067, 12.993], [8.86, 5.522, 23.353], [10.342, 7.406, 15.459], [7.152, 2.694, 19.93], [5.365, 0.26, 23.367], [1.866, 1.518, 21.787], [0.244, 3.921, 18.498], [8.863, 9.299, 21.961], [1.866, 0.26, 23.365], [1.871, 5.16, 18.043], [1.931, 1.178, 19.665], [8.499, 1.355, 16.32], [7.01, 7.63, 16.867], [6.795, 2.343, 16.893], [9.086, 10.458, 17.927], [3.477, 8.949, 18.29], [5.308, 7.64, 14.853], [4.679, 7.251, 17.952], [3.105, 7.446, 13.36], [2.979, 8.378, 15.913], [1.832, 6.578, 16.316], [1.092, 4.919, 15.459], [0.138, 5.373, 19.948], [5.287, 10.018, 17.985], [4.961, 0.871, 15.253], [5.611, 0.943, 16.761], [1.784, 2.604, 18.253], [3.326, 1.307, 13.991], [8.364, 7.618, 13.771], [7.822, 1.603, 14.46], [0.141, 0.686, 14.117], [6.719, 9.616, 13.005], [5.431, 6.287, 16.291], [3.519, 3.768, 18.485], [8.569, 6.579, 16.381]]}, "structure_after_r2SCAN": {"cell_angstrom": [10.5, 10.5, 29.0], "elements": "Si O Si Si Si O O Si O O Si O O O O O Si O Si O O O O Si O Si Si O O O O Si O O O Si Si Si O O O Si Si Si Si O Si O O O O O O Si O O Si O O O O O O O O O Si O O Si O O Hf Hf O O O O Hf O Hf O O O O O O O Hf O O O O Hf Hf O O O Hf Hf O O Hf Hf O O O Hf O O O O O O O Hf Hf O Hf O O O O O O O O Hf O Hf O Hf Hf O O Hf O Hf O Hf O Hf Hf O O O Sc O O O O Sc O O O O V O Sc O O V O Sc Sc Sc", "tags": "0001010000011000011101010110001101000011101101101010110000110100111010112122212111221112112122221221222122112211222122111122111212112112212211111111111111111111111111", "positions_angstrom": [[4.517, 4.554, 6.196], [3.075, 4.313, 6.89], [4.161, 9.939, 6.214], [7.327, 8.344, 12.501], [8.043, 7.101, 6.279], [3.162, 3.665, 10.744], [4.951, 3.144, 5.54], [3.866, 0.668, 8.694], [1.1, 3.578, 8.556], [8.564, 9.489, 8.645], [5.426, 1.963, 6.557], [9.87, 0.266, 10.536], [7.808, 1.611, 11.452], [9.339, 2.092, 8.285], [1.422, 2.11, 6.449], [8.844, 5.83, 5.683], [1.598, 0.598, 7.03], [4.444, 8.25, 10.998], [3.594, 2.169, 11.271], [8.234, 8.795, 11.232], [9.036, 8.365, 6.341], [4.26, 5.719, 11.676], [6.899, 2.22, 7.122], [9.813, 8.07, 13.903], [2.257, 0.732, 8.508], [5.233, 6.813, 11.054], [9.274, 9.302, 10.113], [7.51, 6.721, 7.777], [4.508, 1.939, 7.911], [8.569, 0.456, 6.388], [1.948, 8.865, 11.252], [0.928, 7.581, 11.21], [5.689, 4.797, 7.303], [2.294, 4.655, 13.05], [2.621, 10.382, 5.994], [6.006, 6.187, 8.076], [9.541, 4.578, 6.398], [8.461, 1.982, 6.903], [3.784, 9.71, 13.288], [5.748, 6.228, 9.647], [-0.113, 8.088, 10.06], [9.264, 9.726, 7.178], [2.284, 4.493, 14.678], [3.701, 8.364, 14.42], [1.624, 3.633, 7.003], [2.366, 1.572, 12.077], [9.413, 1.679, 11.226], [5.227, 0.574, 5.742], [6.476, 7.066, 12.032], [0.638, 4.596, 6.139], [10.169, 1.737, 12.683], [5.017, 7.252, 7.355], [0.151, 7.52, 12.65], [3.305, 8.669, 12.078], [9.304, 4.631, 8.032], [4.519, 5.859, 5.205], [5.155, 7.275, 5.728], [0.322, 10.137, 7.222], [9.679, 9.712, 13.925], [4.182, 1.016, 10.235], [6.736, 7.377, 5.344], [1.564, 0.261, 14.3], [4.384, 8.617, 5.307], [4.37, 9.854, 7.853], [1.71, 6.152, 10.936], [9.814, 3.105, 10.49], [2.797, 5.047, 11.589], [8.979, 3.137, 5.881], [4.796, 2.154, 12.441], [10.008, 3.449, 8.917], [2.71, 2.979, 14.982], [8.875, 8.027, 17.903], [3.322, 3.075, 22.079], [-0.062, 9.379, 18.395], [8.565, 1.664, 21.594], [3.324, 1.703, 23.553], [1.575, 4.193, 21.777], [10.16, 1.515, 15.523], [-0.177, 3.078, 22.074], [6.854, 10.526, 16.282], [4.976, 1.219, 19.551], [5.058, 4.834, 17.927], [5.07, 1.664, 21.593], [3.32, 6.962, 23.524], [8.86, 5.391, 17.743], [6.862, 0.303, 19.481], [1.582, 10.424, 17.944], [1.577, 9.45, 21.765], [4.985, 6.462, 19.442], [3.298, 5.568, 15.473], [6.822, 4.523, 23.597], [1.389, 7.869, 17.92], [3.319, 4.52, 23.599], [-0.174, 8.333, 22.045], [5.07, 5.671, 23.163], [8.571, 4.19, 21.782], [6.928, 5.235, 16.084], [3.328, 9.759, 23.583], [8.575, 0.408, 23.171], [7.051, 9.247, 17.998], [5.07, 4.191, 21.787], [-0.176, 4.523, 23.592], [6.825, 8.329, 22.049], [1.655, 6.61, 19.518], [-0.178, 6.963, 23.517], [5.068, 6.918, 21.571], [3.271, 7.985, 19.922], [8.648, 6.694, 19.474], [5.08, 9.447, 21.768], [1.575, 6.922, 21.567], [3.3, 5.393, 19.759], [-0.175, 0.324, 19.802], [6.82, 1.705, 23.554], [-0.173, 9.76, 23.583], [-0.176, 1.704, 23.544], [8.554, 1.501, 19.494], [3.326, 8.33, 22.047], [6.82, 6.963, 23.526], [7.016, 4.221, 17.888], [3.351, 10.631, 19.723], [-0.289, 2.872, 19.947], [8.801, 2.794, 17.761], [8.566, 6.919, 21.568], [6.829, 9.76, 23.588], [4.35, 2.026, 17.71], [6.932, 5.572, 19.451], [-0.154, 8.089, 19.973], [1.574, 5.671, 23.156], [6.837, 8.082, 19.753], [6.82, 3.077, 22.08], [3.39, 2.707, 19.954], [6.544, 1.159, 12.863], [8.572, 5.671, 23.158], [10.202, 7.503, 15.359], [6.865, 2.836, 19.736], [5.077, 0.409, 23.172], [1.578, 1.666, 21.592], [-0.034, 4.074, 18.323], [8.575, 9.448, 21.766], [1.578, 0.409, 23.169], [1.596, 5.304, 17.858], [1.668, 1.32, 19.474], [8.26, 1.476, 16.167], [6.746, 7.735, 16.725], [6.529, 2.472, 16.71], [8.809, 10.597, 17.777], [3.215, 9.091, 18.117], [5.126, 7.746, 14.697], [4.41, 7.383, 17.784], [2.958, 7.515, 13.202], [2.776, 8.474, 15.73], [1.597, 6.694, 16.152], [0.871, 5.025, 15.266], [-0.135, 5.522, 19.767], [5.032, 10.156, 17.788], [4.816, 1.018, 15.029], [5.365, 1.086, 16.578], [1.508, 2.756, 18.083], [3.153, 1.434, 13.857], [8.229, 7.676, 13.73], [7.662, 1.738, 14.303], [0.025, 0.733, 14.063], [6.592, 9.704, 12.938], [5.181, 6.388, 16.137], [3.241, 3.923, 18.274], [8.303, 6.72, 16.179]]}, "run_times": ["melt and quench of 2 cells with the learned potential PET-MAD, 64 runs (166 atoms): 2,687 to 6,491 s each on 4 vCPUs (AMD EPYC, Intel Xeon).", "r²SCAN relaxation, 128 runs (166 atoms): 112 to 1,077 s each on 16 vCPUs (AMD EPYC, Intel Xeon).", "HSE06 single point, 4 runs (166 atoms): 555 to 1,062 s each on 16 vCPUs (AMD EPYC, Intel Xeon)."]}